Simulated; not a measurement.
{"formula": "Sn2P2S6", "space_group": "Pc", "property": "the band gap in the modified Becke–Johnson potential, a semilocal stand-in for a hybrid", "method": {"name": "the mBJ potential, starting from the crystal as relaxed in r²SCAN", "program": "VASP 6.6.1", "run_in": "mBJ", "in_general": "Tran and Blaha's potential (2009) is made for gaps. It is self-consistent on the ground state's structure and magnetic order, without spin–orbit coupling. In our tests against measured gaps, it erred by 0.2 eV without bias for 29 common s–p semiconductors, where r²SCAN was 0.55 too low. mBJ averaged 0.7 too low for wide-gap insulators, 0.4 for empty d shells and 1.3 for copper(I). Open d shells can be far off. VASP gives the potential and its levels, and our own scripts find the band edges.", "caveats": ["The authors of mBJ fitted its two parameters to the measured band gaps of 23 solids, and this crystal may have been among them."]}, "values": {"band_gap_in_mBJ_in_eV": 2.59, "excess_of_the_least_direct_gap_over_the_band_gap_in_mBJ_in_eV": 0.07}, "structure": {"cell": {"a": 6.601, "b": 7.577, "c": 11.885, "beta": 123.88}, "sites": [["Sn", "2a", 0, 0.1042, 0], ["Sn", "2a", 0.4599, 0.3623, 0.5175], ["P", "2a", 0.08, 0.3628, 0.6414], ["P", "2a", 0.3289, 0.1435, 0.7708], ["S", "2a", 0.101, 0.0527, 0.2494], ["S", "2a", 0.3121, 0.4507, 0.1524], ["S", "2a", 0.4889, 0.0681, 0.6723], ["S", "2a", 0.5569, 0.2309, 0.9612], ["S", "2a", 0.8575, 0.2513, 0.4562], ["S", "2a", 0.905, 0.4525, 0.726]], "relaxed_in": "r²SCAN", "starting_structure": "a measured one from the Crystallography Open Database"}, "notes_on_the_results": {"notes": ["Band gap in mBJ, by VASP, on the structure that r²SCAN gave: 2.59 eV, indirect, from a point near k = (0, 0.29, 0) to a point near k = (0.5, 0.12, −1). The least direct gap is 2.66 eV, at the zone-boundary point k = (0.5, 0, −1). Here k is in the reciprocal axes of the conventional cell.", "The potential's strength c, which follows from the cell's mean of |∇ρ|/ρ, is 1.24. Becke and Johnson's own potential has c = 1.", "Band gap in r²SCAN itself, by our DFT code in the ground state: 2.38 eV, indirect, from a point near k = (0.06, 0.29, −0.07) to a point near k = (0.5, 0.21, −1)."]}, "run_times": {"this_calculation": ["VASP, mBJ ground state and band-edge search (20 atoms, 24 k-points): 9.0 min on 16 vCPUs (AMD EPYC)."]}}